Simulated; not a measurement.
{"series": "Knocking Ru, kicked with one shared ligand, off bare Ru(0001), along the normal, after a modification (added O)", "what_changes": "the coverage, and with it the site", "about": "These values are gathered from the members' own records, and the series may have further members that aren't given here. A pair of members is compared in the methods that have both. The methods disagree on it if two put it in opposite orders, each by more than any stated margin, and it's otherwise too close to tell if one is within that margin. Signs are counted likewise. A percentage is null where the mean size is within the margin. Agreement between methods doesn't show that they're right.", "quantities": [{"quantity": "the least kick that takes it off, in eV", "methods_and_checks": ["Molecular dynamics in r²SCAN in VASP, on few k-points, with each threshold found to within 3%. Where surfaces are compared, each has one site, chosen for its few bonds to the host, and beside a foreign atom if any is. It needn't be the easiest site. A group's atoms all get the same velocity, and the threshold for a recoil of just one of them could be quite different. A sample was searched again in other functionals. Three thresholds in r²SCAN were checked against electron-beam damage. A threshold's largest part is the energy to free an atom, which was checked by 24 elements' cohesive energies, without zero-point or spin–orbit terms. In r²SCAN those are a mean of 0.36 eV (6%) off, and the differences between elements 0.51 eV (25%), of which 94% have the right sign. The three thresholds meet the marks that were set beforehand, but those differences miss theirs, of 20%, so a comparison between elemental solids is rough."], "members": [{"member": "1 in the cell, or 1.3 per nm²: RuO from atom 49, with 11 bonds to Ru", "note": "Ru leaves.", "r²SCAN": 9.8}, {"member": "4 in the cell, or 5.3 per nm²: RuO from atom 49, with 12 bonds to O and Ru", "note": "It probably has to squeeze past another atom. Its own record lists doubts.", "r²SCAN": 12.6}, {"member": "9 in the cell, or 11.9 per nm²: RuO from atom 32, with 13 bonds to O and Ru", "note": "Ru leaves. It probably has to squeeze past another atom.", "r²SCAN": 10.4}, {"member": "18 in the cell, or 23.8 per nm²: RuO from atom 38, with 11 bonds to O and Ru", "note": "The search was stopped unfinished, for want of computing time. A kick of 12.6 eV took the Ru off, as RuO₂. One of 11.37 eV didn't. Its own record lists doubts."}]}, {"quantity": "the frozen removal energy, in eV", "methods_and_checks": ["In VASP, on few k-points. The energy to take the kicked atoms far away with every atom frozen, theirs and the slab's, as single points on the r²SCAN structure. The slab and the free atoms are each neutral, and each the lowest that a few starting spins led to. The other methods start from r²SCAN's electronic states, and only rVV10 has long-range dispersion. Nothing relaxes, so it's more than a desorption energy. It can't be measured."], "members": [{"member": "1 in the cell, or 1.3 per nm²: RuO from atom 49, with 11 bonds to Ru", "r²SCAN": 9.95, "r²SCAN+rVV10": 10.46, "PBEsol": 11.29, "RPBE": 8.58}, {"member": "4 in the cell, or 5.3 per nm²: RuO from atom 49, with 12 bonds to O and Ru", "note": "Its own record lists doubts.", "r²SCAN": 9.8, "r²SCAN+rVV10": 10.34, "PBEsol": 11.21, "RPBE": 8.31}, {"member": "9 in the cell, or 11.9 per nm²: RuO from atom 32, with 13 bonds to O and Ru", "r²SCAN": 10.04, "r²SCAN+rVV10": 10.61, "PBEsol": 11.43, "RPBE": 8.32}, {"member": "18 in the cell, or 23.8 per nm²: RuO from atom 38, with 11 bonds to O and Ru", "note": "Its own record lists doubts.", "r²SCAN": 8.75, "r²SCAN+rVV10": 9.18, "PBEsol": 9.6, "RPBE": 6.88}], "agreement": {"margin": 0.1, "all methods": {"on_each_member's_sign": {"agree": 4, "disagree": 0}, "on_each_pair's_order": {"agree": 3, "disagree": 1, "too_close_to_tell": 2}}, "r²SCAN+rVV10 against r²SCAN": {"on_each_member's_sign": {"agree": 4, "disagree": 0}, "on_each_pair's_order": {"agree": 5, "disagree": 0, "too_close_to_tell": 1}, "mean_difference": 0.513, "mean_absolute_difference_as_percent_of_the_mean_size": 5.3, "mean_absolute_difference_in_changes_between_members_as_percent_of_their_mean_size": 11.2}, "PBEsol against r²SCAN": {"on_each_member's_sign": {"agree": 4, "disagree": 0}, "on_each_pair's_order": {"agree": 4, "disagree": 0, "too_close_to_tell": 2}, "mean_difference": 1.25, "mean_absolute_difference_as_percent_of_the_mean_size": 12.9, "mean_absolute_difference_in_changes_between_members_as_percent_of_their_mean_size": 43.0}, "RPBE against r²SCAN": {"on_each_member's_sign": {"agree": 4, "disagree": 0}, "on_each_pair's_order": {"agree": 4, "disagree": 0, "too_close_to_tell": 2}, "mean_difference": -1.61, "mean_absolute_difference_as_percent_of_the_mean_size": 16.7, "mean_absolute_difference_in_changes_between_members_as_percent_of_their_mean_size": 43.0}}}]}